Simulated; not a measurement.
{"series": "Core levels after adsorption of Si2H6 on monoclinic ZrO₂(-111)", "what_changes": "how the surface is ended", "about": "These values are gathered from the members' own records, and the series may have further members that aren't given here. A pair of members is compared in the methods that have both. The methods disagree on it if two put it in opposite orders, each by more than any stated margin, and it's otherwise too close to tell if one is within that margin. Signs are counted likewise. A percentage is null where the mean size is within the margin. Agreement between methods doesn't show that they're right.", "quantities": [{"quantity": "Si 2p3/2 binding energy from the clean face's vacuum level, in eV", "methods_and_checks": ["Plane-wave PAW DFT in VASP 6.6.1, as the difference of total energies with and without a core hole, corrected on a surface for the hole's periodic images. Each functional takes the same structure, which r²SCAN+rVV10 in our DFT code relaxed, mostly from a learned potential's proposal. Each element's binding energies are tied to one measured line, so the functionals' agreement on their size shows little, and it's their changes between members that test them. The runs have a frozen core, and on our test molecules r²SCAN's 2p shifts of Al, Si, P and S were on average 6 to 7% larger than all-electron PySCF's, by up to 0.6 eV, and some metals' were off by as large a share or more. A small shift whose initial- and final-state parts nearly cancel can be off by a larger one. A member with unlike atoms of an element gives the sort that its note names. Unless the quantity names an element, that atom can be of another element from one member to the next, as the one that binds comes first. Outside metals each face has its own zero, its vacuum level, so a change of binding energy between faces includes that of their potentials, and spectra wouldn't show it as it stands. Members can differ in their site and coverage, and their own records have the known errors."], "members": [{"member": "bare monoclinic ZrO₂(-111)", "note": "2p3/2 of Si in Si2H6, bonded to 3 H and Si, and to O of the surface; its sort is unchecked against measurements", "r²SCAN": 105.58, "HSE06": 105.69, "PBEsol": 105.56}, {"member": "hydroxylated monoclinic ZrO₂(-111), with 4.5 bridging OH per nm²", "note": "2p3/2 of Si in Si2H6, bonded to 3 H and Si, and to 2 O of the surface; its sort is unchecked against measurements", "r²SCAN": 104.96, "HSE06": 105.05, "PBEsol": 104.93}], "agreement": {"margin": 0.1, "all methods": {"on_each_member's_sign": {"agree": 2, "disagree": 0}, "on_each_pair's_order": {"agree": 1, "disagree": 0}}, "HSE06 against r²SCAN": {"on_each_member's_sign": {"agree": 2, "disagree": 0}, "on_each_pair's_order": {"agree": 1, "disagree": 0}, "mean_difference": 0.1, "mean_absolute_difference_as_percent_of_the_mean_size": 0.1, "mean_absolute_difference_in_changes_between_members_as_percent_of_their_mean_size": 3.2}, "PBEsol against r²SCAN": {"on_each_member's_sign": {"agree": 2, "disagree": 0}, "on_each_pair's_order": {"agree": 1, "disagree": 0}, "mean_difference": -0.025, "mean_absolute_difference_as_percent_of_the_mean_size": 0.0, "mean_absolute_difference_in_changes_between_members_as_percent_of_their_mean_size": 1.6}}}, {"quantity": "shift from free Si2H6's Si bonded to 3 H and Si, in eV", "methods_and_checks": ["Plane-wave PAW DFT in VASP 6.6.1, as the difference of total energies with and without a core hole, corrected on a surface for the hole's periodic images. Each functional takes the same structure, which r²SCAN+rVV10 in our DFT code relaxed, mostly from a learned potential's proposal. Each element's binding energies are tied to one measured line, so the functionals' agreement on their size shows little, and it's their changes between members that test them. The runs have a frozen core, and on our test molecules r²SCAN's 2p shifts of Al, Si, P and S were on average 6 to 7% larger than all-electron PySCF's, by up to 0.6 eV, and some metals' were off by as large a share or more. A small shift whose initial- and final-state parts nearly cancel can be off by a larger one. A member with unlike atoms of an element gives the sort that its note names. Unless the quantity names an element, that atom can be of another element from one member to the next, as the one that binds comes first. Outside metals each face has its own zero, its vacuum level, so a change of binding energy between faces includes that of their potentials, and spectra wouldn't show it as it stands. Members can differ in their site and coverage, and their own records have the known errors."], "members": [{"member": "bare monoclinic ZrO₂(-111)", "note": "2p3/2 of Si in Si2H6, bonded to 3 H and Si, and to O of the surface; counted from free Si2H6's Si bonded to 3 H and Si; its sort is unchecked against measurements", "r²SCAN": -1.0, "HSE06": -0.91, "PBEsol": -1.06}, {"member": "hydroxylated monoclinic ZrO₂(-111), with 4.5 bridging OH per nm²", "note": "2p3/2 of Si in Si2H6, bonded to 3 H and Si, and to 2 O of the surface; counted from free Si2H6's Si bonded to 3 H and Si; its sort is unchecked against measurements", "r²SCAN": -1.62, "HSE06": -1.55, "PBEsol": -1.69}], "agreement": {"margin": 0.1, "all methods": {"on_each_member's_sign": {"agree": 2, "disagree": 0}, "on_each_pair's_order": {"agree": 1, "disagree": 0}}, "HSE06 against r²SCAN": {"on_each_member's_sign": {"agree": 2, "disagree": 0}, "on_each_pair's_order": {"agree": 1, "disagree": 0}, "mean_difference": 0.08, "mean_absolute_difference_as_percent_of_the_mean_size": 6.1, "mean_absolute_difference_in_changes_between_members_as_percent_of_their_mean_size": 3.2}, "PBEsol against r²SCAN": {"on_each_member's_sign": {"agree": 2, "disagree": 0}, "on_each_pair's_order": {"agree": 1, "disagree": 0}, "mean_difference": -0.065, "mean_absolute_difference_as_percent_of_the_mean_size": 5.0, "mean_absolute_difference_in_changes_between_members_as_percent_of_their_mean_size": 1.6}}}, {"quantity": "shift from the substrate's own line, of a surface atom that the species has changed, in eV", "methods_and_checks": ["Plane-wave PAW DFT in VASP 6.6.1, as the difference of total energies with and without a core hole, corrected on a surface for the hole's periodic images. Each functional takes the same structure, which r²SCAN+rVV10 in our DFT code relaxed, mostly from a learned potential's proposal. Each element's binding energies are tied to one measured line, so the functionals' agreement on their size shows little, and it's their changes between members that test them. The runs have a frozen core, and on our test molecules r²SCAN's 2p shifts of Al, Si, P and S were on average 6 to 7% larger than all-electron PySCF's, by up to 0.6 eV, and some metals' were off by as large a share or more. A small shift whose initial- and final-state parts nearly cancel can be off by a larger one. A member with unlike atoms of an element gives the sort that its note names. Unless the quantity names an element, that atom can be of another element from one member to the next, as the one that binds comes first. Outside metals each face has its own zero, its vacuum level, so a change of binding energy between faces includes that of their potentials, and spectra wouldn't show it as it stands. Members can differ in their site and coverage, and their own records have the known errors."], "members": [{"member": "bare monoclinic ZrO₂(-111)", "note": "1s of surface O bonded to 2 Zr, and to Si of the species; its sort is unchecked against measurements", "r²SCAN": -0.03, "HSE06": -0.07, "PBEsol": -0.05}, {"member": "hydroxylated monoclinic ZrO₂(-111), with 4.5 bridging OH per nm²", "note": "1s of surface O bonded to H and Zr, and to Si of the species; its sort is unchecked against measurements", "r²SCAN": 1.96, "HSE06": 1.95, "PBEsol": 1.81}], "agreement": {"margin": 0.1, "all methods": {"on_each_member's_sign": {"agree": 1, "disagree": 0, "too_close_to_tell": 1}, "on_each_pair's_order": {"agree": 1, "disagree": 0}}, "HSE06 against r²SCAN": {"on_each_member's_sign": {"agree": 1, "disagree": 0, "too_close_to_tell": 1}, "on_each_pair's_order": {"agree": 1, "disagree": 0}, "mean_difference": -0.025, "mean_absolute_difference_as_percent_of_the_mean_size": 2.5, "mean_absolute_difference_in_changes_between_members_as_percent_of_their_mean_size": 1.5}, "PBEsol against r²SCAN": {"on_each_member's_sign": {"agree": 1, "disagree": 0, "too_close_to_tell": 1}, "on_each_pair's_order": {"agree": 1, "disagree": 0}, "mean_difference": -0.085, "mean_absolute_difference_as_percent_of_the_mean_size": 8.5, "mean_absolute_difference_in_changes_between_members_as_percent_of_their_mean_size": 6.5}}}]}